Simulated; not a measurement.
{"property": "adsorption energy", "adsorbate": "Ta(NtBu)(NEt2)3", "adsorbate_name": "(tert-butylimido)tris(diethylamido)tantalum", "adsorbate_formula": "C16H39N4Ta", "surface": "bare Al(111)", "series": ["Adsorption of compounds of Ta on bare Al(111), changing the ligands", "Adsorption of Ta(NtBu)(NEt2)3 on the close-packed faces of bare metals, changing the metal"], "definition": "The energy of the slab with one adsorbate, less those of the relaxed clean slab and the free adsorbate, so that a negative one means binding. It has no zero-point, thermal or spin–orbit term.", "method": "Plane-wave PAW DFT, with a dipole correction and Gaussian smearing of 0.2 eV, extrapolated to none. r²SCAN+rVV10 relaxed the slabs at a cutoff of 570 eV with a shifted 2×2 mesh, and their energies are single points with a shifted 3×3 mesh. rev-vdW-DF2 and vdW-DF2 each relaxed the lowest structure and its references again, with no search of its own (so a looser form may be lower in it) and with the slab scaled to its own lattice, at 510 eV (570 for vdW-DF2). The free adsorbate is in a box, at Γ with 0.01 eV of smearing, relaxed from a conformer that the learned potential OrbMol chose. The DFT code's cutoffs are the middle of a smooth edge, and its single points have its search for lower electronic states. The slab's runs have no spin.", "slab": "The slab was cut from the bulk crystal, with 4 atomic layers. The lowest 2 are held at the bulk's places. Its pattern was then repeated in a wider cell. Its cell has 84 Al, and one adsorbate on one side, which is 0.69 per nm².", "search": "The learned potential PET-MAD with D3 and another learned potential proposed poses from 240 starts and 48 further moves. DFT took a few steps in 10 trials, and went on to relax 4. The search was for the whole molecule, and didn't look for its reactions, whose products may lie much lower. Starts were put in contact, so a barrier may lie between the gas and a structure here.", "known_errors": "Against 16 measured energies of NH₃ and small organic molecules on Cu, Ag, Au and Pt, r²SCAN+rVV10 failed our check. It missed them by 0.22 eV on average (31% of their mean), always binding too strongly, and changes between like cases by 0.22 eV (42%). The other methods' errors in the energies were 11% in rev-vdW-DF2, 34% in vdW-DF2 and 55% in RPBE (4 cases). None of those adsorbates had Ta. Against the RPA on its own structures, on Cu, Ru, Mo and TiN, r²SCAN+rVV10 bound molecules more strongly by 0.42 eV on average (44%, in 38 cases), and atoms and radicals by 0.45 eV (12%, in 17). rev-vdW-DF2 did so by 21% and 13%. In 70 random cases, two searches that were at least as thorough as this one differed by over 0.05 eV in five (by up to 1.2 eV, or about 50%), and in a sixth only one of them found a minimum with the molecule whole. So a lower structure is missed in a few per cent or more. In 25 cases, 1.3 to 2 times the area moved the energy by 0.02 eV on average (1%), and 0.19 at most. On ten metallic faces two more held layers moved CO's and O's energies by 0.06 eV on average (2%), and by 0.13 at most.", "notes": ["Relaxed again without the slab, the molecule ended 0.01 eV below its first form in r²SCAN+rVV10, and the energies count from that lower one, which needn't be the lower in the other functionals."], "doubts": ["Some of these results are doubtful; see the notes after them."], "adsorption_energy_eV": {"r²SCAN+rVV10": -1.1, "rev-vdW-DF2": -1.16, "vdW-DF2": null}, "why_null": {"vdW-DF2": "It didn't keep this form in that functional. It is split into C12H29N3Ta (bonded to the surface's Al) and C4H10N (bonded to the surface's Al). Within the adsorbate 1 Ta–N bond opened. Within the slab 1 Al–Al bond opened."}, "agreement": "The 2 functionals agree on the sign. They span 0.06 eV, or 5% of r²SCAN+rVV10's value.", "in_r²SCAN+rVV10": {"geometry": {"about": "A bond here is a distance within 0.4 Å of the sum of two covalent radii, or 0.3 Å with H.", "binding": "2 of its N are each bonded to 1 Al of the surface; its Ta is bonded to 2 Al of the surface.", "bonds_to_the_surface": {"adsorbate N (which had bonds to 2 C and 1 Ta) to surface Al": {"ang": [1.97, 2.0], "bond_index_ICOBI": [0.59, 0.56]}, "adsorbate Ta (which had bonds to 4 N) to surface Al": {"ang": [3.02, 3.19], "bond_index_ICOBI": [0.24, 0.17]}}, "height_of_its_lowest_N_over_the_outermost_Al_ang": 2.57, "its_most_changed_bonds_free_and_adsorbed_ang": {"Ta–N": [[1.995, 2.393], [2.0, 2.326], [1.995, 2.002], [1.778, 1.778]], "C–N": [[1.459, 1.492], [1.455, 1.484], [1.459, 1.488], [1.459, 1.485]], "C–H": [[1.102, 1.092], [1.1, 1.092], [1.1, 1.093], [1.092, 1.087]]}, "largest_move_in_the_slab_but_for_H_ang": {"Al": 0.67}, "shortest_distance_to_its_periodic_images_ang": 3.3}, "parts_of_the_energy_eV": {"straining_the_slab": 0.7, "straining_the_adsorbate": 4.13, "between_its_periodic_images_without_the_slab": -0.06, "joining_the_two_in_those_shapes": -5.87}, "rVV10's_term_within_the_whole_eV": -1.22, "bader_charges_e": {"warning": "Some basins in these runs were ill defined or lay off the nuclei, so these charges are less sure than usual.", "net_on_the_adsorbate's_atoms": -0.82, "at_its_closest_bonds_before_and_after": {"adsorbate N (which had bonds to 2 C and 1 Ta)": [-1.25, -1.43], "adsorbate Ta (which had bonds to 4 N)": [2.5, 2.14], "surface Al": [0.02, 0.81]}}, "dipole_of_the_free_adsorbate_debye": 1.7, "work_function_clean_and_covered_eV": [4.13, 2.98], "other_relaxed_structures": [{"binding": "No atom of it is within bonding distance of the surface, and it has no ordinary hydrogen bond.", "energy_from_the_same_zero_eV": -1.04}, {"binding": "1 of its N is bonded to 1 Al of the surface. Within the slab 2 Al–Al bonds opened.", "closest_bonds": ["adsorbate N (which had bonds to 2 C and 1 Ta) to surface Al, 2.13 Å"], "energy_from_the_same_zero_eV": -0.99}], "structure": {"about": "In Å, from the slab's nearest atom, with z along the outward normal.", "cell_ang": [[12.924, 0.0, 0.0], [-6.462, 11.193, 0.0], [0.0, 0.0, 31.0]], "adsorbate": ["Ta 0.68 -2.39 2.17", "C 4.05 -0.35 3.09", "C 3.52 -1.71 3.56", "C 4.56 -2.76 3.17", "C 3.38 -1.66 5.09", "N 2.22 -2.03 2.97", "H 4.04 -0.28 2.00", "H 5.08 -0.23 3.42", "H 3.47 0.48 3.49", "H 5.54 -2.47 3.56", "H 4.64 -2.84 2.09", "H 4.32 -3.74 3.58", "H 3.05 -2.62 5.49", "H 2.65 -0.89 5.38", "H 4.34 -1.41 5.54", "C 0.82 2.21 2.81", "C 1.01 0.70 2.66", "N -0.03 -0.11 1.97", "C -1.36 0.02 2.61", "C -2.07 1.38 2.63", "H 0.16 2.47 3.64", "H 0.42 2.67 1.91", "H 1.79 2.66 3.00", "H 1.17 0.27 3.65", "H 1.93 0.53 2.10", "H -1.25 -0.32 3.64", "H -2.01 -0.69 2.11", "H -1.83 2.00 1.76", "H -1.83 1.97 3.52", "H -3.15 1.22 2.62", "C -0.06 -6.97 2.59", "C -0.20 -5.45 2.53", "N 0.94 -4.69 1.93", "C 2.21 -5.20 2.49", "C 2.30 -5.19 4.01", "H -1.04 -7.41 2.78", "H 0.62 -7.30 3.37", "H 0.30 -7.40 1.65", "H -0.36 -5.09 3.55", "H -1.10 -5.20 1.96", "H 2.37 -6.23 2.14", "H 3.02 -4.61 2.07", "H 1.58 -5.86 4.48", "H 3.30 -5.52 4.32", "H 2.13 -4.19 4.40", "C -0.58 -3.68 5.96", "C -0.36 -2.45 5.08", "N -0.64 -2.64 3.66", "C -2.03 -3.05 3.38", "C -3.15 -2.30 4.11", "H -0.37 -3.44 7.00", "H 0.09 -4.49 5.66", "H -1.61 -4.05 5.90", "H 0.68 -2.12 5.17", "H -0.98 -1.63 5.47", "H -2.19 -2.97 2.30", "H -2.15 -4.11 3.62", "H -4.10 -2.71 3.76", "H -3.10 -2.45 5.19", "H -3.16 -1.23 3.91"], "nearest_atoms_of_the_slab": ["Al 0.00 0.00 0.00", "Al 0.94 -4.73 -0.06", "Al 0.03 -7.41 -0.79", "Al -1.83 2.13 -0.78", "Al 0.93 2.65 -0.75", "Al -1.82 -5.31 -0.73", "Al 3.70 -4.25 -0.74", "Al -2.74 -0.52 -0.71", "Al 2.77 0.55 -0.72", "Al 2.78 -6.91 -0.73", "Al 1.88 -2.10 -0.58", "Al 4.65 -1.57 -0.74", "Al -0.91 -2.65 -0.59", "Al -3.69 -3.19 -0.68", "Al 5.56 1.10 -0.71", "Al 6.48 -3.72 -0.68", "Al 1.86 -9.57 -0.71", "Al -0.90 4.81 -0.69"]}}, "as_the_other_functionals_relaxed_it": {"rev-vdW-DF2": {"lattice_longer_by_percent": 1.3, "bond_from_its_N_to_Al_ang": 1.98}}, "orbital_levels_from_the_vacuum_eV": {"about": "An empty level within 1.2 eV of the vacuum is left out.", "r²SCAN+rVV10": {"free_adsorbate": {"highest_filled": -4.66}}}, "notes_on_the_results": {"doubts": ["It counts as whole, but has 1 Ta–N bond stretched by over 18%, and so has gone part of the way to a reaction."]}, "runs_below": "They are those on the slab with its adsorbate, and any that ran out of memory. The references' had like inputs, and are left out with their warnings. The first steps were stopped after six on purpose, which the DFT code can call a failure.", "run_times": ["relaxations with a learned potential, and not DFT (144 atoms): 57 s on one shared H100.", "search for poses with the learned potential PET-MAD-S 1.6.0 and D3 (144 atoms): 2,250 s on 16 vCPUs (AMD EPYC).", "r²SCAN+rVV10 first steps from several poses in the DFT code, 3 runs (144 atoms): 595 to 1,562 s each on 8 vCPUs (AMD EPYC, Intel Xeon).", "r²SCAN+rVV10 relaxation, 4 runs (144 atoms): 194 to 823 s each on 8 vCPUs (AMD EPYC, Intel Xeon).", "run in the DFT code that needed more memory, 2 runs: 47 to 526 s each on 8 vCPUs (Intel Xeon).", "r²SCAN+rVV10 single point (144 atoms): 376 s on 16 vCPUs (Intel Xeon).", "r²SCAN+rVV10 single point, 2 runs (144 atoms): 395 to 688 s each on 8 vCPUs (Intel Xeon).", "rev-vdW-DF2 relaxation (144 atoms): 421 s on 8 vCPUs (AMD EPYC).", "rev-vdW-DF2 single point (144 atoms): 293 s on 8 vCPUs (Intel Xeon).", "vdW-DF2 relaxation (144 atoms): 992 s on 8 vCPUs (AMD EPYC).", "vdW-DF2 single point (144 atoms): 139 s on 8 vCPUs (Intel Xeon)."]}